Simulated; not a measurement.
{"material": "amorphous SiO₂/largely crystalline HfO₂ with an oxide layer of 75% P and 25% Nb", "family": "dipole layers between amorphous silica and largely crystalline hafnia", "design": {"dopant": "Nb", "codopant": "P", "share": 75}, "added_cations_1e14_per_cm2": {"Nb": 1.81, "P": 5.44}, "method": "Learned potentials made this structure. NEP89 quenched the two films, and PET-MAD relaxed them, and then, with every mass set to 25 u, melted the middle of the stack at 5000 K, held it at 3200 K for 4.5 ps, cooled it to 1400 K in 9 ps and then to 100 K, and relaxed it. r²SCAN at 500 eV (PAW, Γ point, dipole correction) then relaxed it for up to 12 steps, towards 0.12 eV/Å. Atoms tagged 0 stayed where the potentials put them, and those tagged 2 moved as one body. The undoped stacks' and crystalline oxides' values were calculated beforehand in the DFT code, with the same PAW files. A threshold shift is the vacuum step of a blank, which is the same stack with a layer of HfO₂, less this stack's. Each film's order is measured by the strongest Bragg peak of its outermost 12 cations, which is 1 in a perfect crystal. With only that many atoms, even a glass has a sizeable peak by chance. They are mostly atoms that are held during the melt, so either film can be less ordered nearer the layer. A cell counts only if a chain of bonds to oxygen joins the silica to the hafnia. By our own rule, a bond is within 1.25 times the sum of two covalent radii, or 3.1 Å for Ag, Cd, Hg, Tl, Pb, Bi and Po. This test wasn't applied to the blank's cells, or to those of the check against measurements. In trials with P alone, no chain of bonds joined the silica to the hafnia in 3 of 16 cells. The shift of such a cell is that of two separate faces with the oxide between them, and not of a bonded gate stack.", "check_against_measurements": "This method missed its check: for six elements, differences between mean shifts were 0.32 V off, where 0.25 was allowed and predicting no change gives 0.44. That supports a large change's direction, and not its size. The other quantities are unchecked. No measured shift was compared for Nb. No measured shift was compared for P.", "limits": "There is no silicon channel, gate metal or fixed charge, and the layer was put at the interface by hand. The potentials have no explicit long-range electrostatics. PET-MAD's energies favour large dipoles more than r²SCAN's do, so it probably exaggerates differences between layers. The slab's free faces can set its gap. The melt's height is fixed by an assumed volume for each oxide, which the added thickness mostly repeats.", "zero_of_the_shifts": "The blank only adds HfO₂ to HfO₂, which should shift nothing, yet its vacuum step lies 0.26 ± 0.05 V from that of the stack with no layer, for an unknown cause. So the zero of these shifts is unsure by about that much, and those from the blank were mostly more negative than the measured ones.", "threshold_shift_of_all_cells_V": {"mean": -0.595, "standard_error": 0.086, "cells": 114, "mean_from_the_stack_with_no_layer": -0.318}, "r2SCAN": {"vacuum_step_hafnia_less_silica_eV": -2.042, "slab_gap_eV": 3.37, "highest_filled_state_shares": {"O": 0.95, "Si": 0.01, "Hf": 0.01, "Nb": 0.01, "P": 0.03}, "lowest_empty_state_shares": {"O": 0.31, "Si": 0.0, "Hf": 0.05, "Nb": 0.62, "P": 0.01}, "threshold_shift_V": 0.184, "largest_force_left_eV_per_angstrom": 0.114, "dopants": {"Nb": {"effective_coordination_number": 4.14, "oxygen_bond_angstrom": 1.88, "share_of_its_oxygens_on_Si": 0.0, "share_of_its_oxygens_on_Hf": 0.56}, "P": {"effective_coordination_number": 3.9, "oxygen_bond_angstrom": 1.536, "share_of_its_oxygens_on_Si": 0.26, "share_of_its_oxygens_on_Hf": 0.43}}, "strongest_Bragg_peak_of_the_outermost": {"Hf": 1.0, "Si": 0.59}, "fewest_bonds_to_cut_to_part_the_films": 3, "Si_O_Si_bridges": 45, "oxygens_on_one_Si": 6, "O_O_bonds": 0}, "structure_from_the_learned_potentials": {"cell_angstrom": [10.5, 10.5, 30.0], "elements": "O O Si O Si O O O O O Si Si O O O O O O O Si O O Si O O O O O Si O O O O Si O Si O Si O O Si O O O Si O O O Si O Si Si Si Si Si O O O O O O O O O Si Si Si Si O Si O Si Hf O O O Hf Hf O O O O O O Hf Hf O O O O O O O O O O O O O O O Hf Hf O O Hf Hf O O Hf Hf O O O Hf O O Hf Hf Hf O Hf O O O O O Hf O O Hf Hf O Hf O O O O Hf Hf O O Hf Hf O O O O O Nb P O O O O P O O O O P O O O O P Nb O O P O P", "tags": "0001001101111000001110110011010100000101011001001011111111001111100000001122122121212221211112212222221121111222212211221121211222112111121211121111111111111111111111111111", "positions_angstrom": [[3.497, 2.172, 6.127], [4.709, 10.22, 8.454], [0.591, 2.062, 8.489], [7.311, 2.512, 9.062], [2.102, 1.363, 6.137], [1.678, 7.81, 5.03], [0.711, 1.847, 10.065], [3.604, 3.703, 11.948], [9.574, 1.588, 8.145], [8.791, 1.019, 10.495], [6.896, 3.973, 9.542], [9.468, 4.862, 11.091], [5.686, 3.989, 10.607], [1.025, 2.388, 5.472], [9.637, 4.157, 6.22], [4.038, 8.484, 5.681], [7.383, 0.137, 8.096], [5.687, 0.768, 6.287], [5.023, 7.87, 10.393], [4.503, 4.878, 11.246], [10.371, 5.729, 9.995], [10.448, 8.305, 8.762], [4.663, 1.032, 9.497], [8.084, 4.689, 10.307], [1.365, 6.654, 7.41], [8.922, 6.267, 7.841], [8.504, 7.537, 10.219], [2.361, 7.846, 9.681], [2.509, 8.99, 5.787], [9.502, 8.617, 12.445], [2.26, 10.498, 5.262], [5.618, 0.549, 10.753], [4.19, 7.248, 8.058], [8.236, 1.189, 8.964], [9.948, 6.637, 5.495], [6.011, 10.142, 7.429], [7.526, 5.428, 5.8], [3.824, 7.142, 9.593], [5.747, 3.474, 6.202], [4.855, 6.238, 17.463], [4.978, 2.168, 6.742], [9.18, 5.971, 12.268], [9.854, 3.37, 11.614], [4.911, 2.234, 8.385], [9.001, 5.64, 6.349], [7.052, 7.64, 12.332], [5.216, 6.1, 6.162], [1.629, 1.094, 7.686], [10.096, 1.765, 11.256], [0.963, 3.523, 7.849], [5.49, 7.682, 11.941], [9.576, 6.938, 9.162], [7.415, 0.645, 14.663], [5.328, 0.238, 12.379], [8.572, 7.436, 11.844], [3.661, 5.6, 10.064], [4.974, 6.121, 12.201], [5.005, 9.134, 12.57], [6.573, 4.87, 8.255], [2.074, 9.091, 7.34], [8.655, 10.159, 14.42], [4.537, 0.102, 17.411], [10.164, 0.739, 12.531], [6.605, 0.715, 13.261], [9.824, 9.905, 13.353], [6.244, 4.941, 6.648], [4.938, 7.596, 6.69], [1.471, 7.997, 8.335], [6.199, 8.6, 6.962], [1.042, 6.544, 5.811], [1.518, 5.007, 5.527], [0.704, 3.779, 6.247], [9.82, 9.348, 20.843], [6.107, 2.071, 20.387], [6.319, 6.501, 23.155], [9.819, 3.978, 22.966], [6.583, 3.936, 20.847], [8.069, 5.386, 23.448], [8.065, 9.265, 24.901], [7.954, 10.405, 21.308], [6.319, 3.977, 22.964], [8.452, 3.086, 20.148], [2.818, 6.501, 23.157], [9.774, 0.496, 19.718], [4.568, 5.387, 23.447], [1.067, 0.138, 23.433], [8.072, 6.826, 24.968], [0.782, 3.113, 19.996], [9.818, 1.258, 23.147], [2.07, 6.36, 16.779], [4.617, 7.815, 20.915], [8.093, 5.158, 21.426], [4.54, 5.002, 21.223], [4.566, 9.266, 24.905], [4.568, 6.826, 24.971], [1.07, 5.228, 21.337], [6.316, 9.229, 22.952], [4.567, 4.012, 24.917], [9.819, 6.504, 23.146], [4.566, 1.57, 24.962], [9.819, 9.232, 22.95], [6.319, 7.976, 24.538], [2.634, 3.957, 20.82], [4.558, 10.311, 21.207], [2.818, 9.227, 22.951], [6.264, 9.093, 20.859], [9.84, 4.608, 20.356], [6.757, 3.804, 16.307], [6.351, 10.313, 19.276], [1.067, 5.386, 23.446], [9.819, 7.974, 24.533], [1.069, 4.012, 24.918], [1.068, 1.57, 24.964], [2.917, 7.512, 19.09], [2.818, 7.975, 24.538], [2.817, 1.253, 23.146], [1.764, 2.089, 12.307], [4.541, 0.951, 19.285], [9.818, 2.72, 24.545], [6.318, 2.719, 24.544], [2.736, 10.262, 19.286], [1.234, 1.207, 19.551], [8.067, 4.012, 24.92], [3.11, 2.094, 20.38], [2.816, 3.977, 22.962], [3.196, 4.724, 18.994], [6.641, 7.535, 19.263], [4.566, 0.137, 23.432], [1.063, 6.825, 24.968], [6.318, 1.254, 23.15], [7.854, 1.252, 19.53], [4.617, 6.334, 19.508], [8.068, 1.57, 24.966], [2.806, 8.939, 20.757], [1.139, 10.434, 21.314], [6.023, 4.81, 19.126], [8.645, 5.935, 19.181], [1.067, 9.265, 24.904], [1.016, 7.366, 18.362], [8.068, 0.14, 23.432], [0.863, 8.114, 20.303], [0.256, 1.12, 17.614], [1.917, 4.414, 17.348], [2.818, 2.719, 24.542], [0.541, 5.45, 18.627], [2.415, 2.066, 17.846], [8.043, 2.092, 15.131], [9.184, 8.309, 18.842], [9.247, 3.784, 16.678], [3.858, 7.153, 16.031], [5.078, 10.168, 16.056], [4.287, 6.29, 14.646], [1.187, 2.933, 15.977], [4.125, 1.324, 12.641], [5.157, 8.601, 16.119], [1.409, 9.415, 15.623], [0.727, 8.86, 16.869], [5.014, 2.557, 18.125], [0.568, 9.442, 14.342], [6.618, 0.06, 15.951], [8.169, 7.323, 19.494], [3.65, 4.166, 16.37], [1.827, 0.446, 15.827], [2.634, 8.611, 15.308], [3.374, 1.687, 10.317], [3.134, 2.193, 11.819], [5.221, 4.151, 17.36], [4.386, 0.202, 14.877], [7.808, 1.916, 17.628], [1.381, 1.649, 16.751], [8.231, 7.848, 20.988], [8.077, 2.923, 16.482]]}, "structure_after_r2SCAN": {"cell_angstrom": [10.5, 10.5, 30.0], "elements": "O O Si O Si O O O O O Si Si O O O O O O O Si O O Si O O O O O Si O O O O Si O Si O Si O O Si O O O Si O O O Si O Si Si Si Si Si O O O O O O O O O Si Si Si Si O Si O Si Hf O O O Hf Hf O O O O O O Hf Hf O O O O O O O O O O O O O O O Hf Hf O O Hf Hf O O Hf Hf O O O Hf O O Hf Hf Hf O Hf O O O O O Hf O O Hf Hf O Hf O O O O Hf Hf O O Hf Hf O O O O O Nb P O O O O P O O O O P O O O O P Nb O O P O P", "tags": "0001001101111000001110110011010100000101011001001011111111001111100000001122122121212221211112212222221121111222212211221121211222112111121211121111111111111111111111111111", "positions_angstrom": [[3.497, 2.172, 6.127], [4.709, 10.22, 8.454], [0.591, 2.062, 8.489], [7.31, 2.512, 9.07], [2.102, 1.363, 6.137], [1.678, 7.81, 5.03], [0.697, 1.857, 10.068], [3.593, 3.712, 11.941], [9.574, 1.588, 8.145], [8.785, 1.029, 10.498], [6.894, 3.975, 9.542], [9.457, 4.89, 11.09], [5.684, 3.997, 10.609], [1.025, 2.388, 5.472], [9.637, 4.157, 6.22], [4.038, 8.484, 5.681], [7.383, 0.137, 8.096], [5.687, 0.768, 6.287], [5.021, 7.862, 10.375], [4.499, 4.884, 11.245], [10.365, 5.757, 10.003], [10.448, 8.305, 8.762], [4.646, 1.033, 9.487], [8.083, 4.694, 10.301], [1.365, 6.654, 7.41], [8.922, 6.267, 7.841], [8.45, 7.53, 10.173], [2.358, 7.848, 9.683], [2.509, 8.99, 5.787], [9.44, 8.684, 12.328], [2.26, 10.498, 5.262], [5.585, 0.537, 10.745], [4.19, 7.248, 8.058], [8.236, 1.189, 8.964], [9.948, 6.637, 5.495], [6.011, 10.142, 7.429], [7.526, 5.428, 5.8], [3.815, 7.14, 9.585], [5.747, 3.474, 6.202], [4.595, 6.122, 17.39], [4.978, 2.168, 6.742], [9.144, 6.013, 12.252], [9.851, 3.4, 11.614], [4.911, 2.234, 8.385], [9.001, 5.64, 6.349], [7.022, 7.682, 12.316], [5.216, 6.1, 6.162], [1.629, 1.094, 7.686], [10.078, 1.794, 11.257], [0.963, 3.523, 7.849], [5.461, 7.688, 11.924], [9.568, 6.947, 9.152], [7.312, 0.564, 14.654], [5.267, 0.223, 12.355], [8.525, 7.463, 11.794], [3.655, 5.602, 10.066], [4.971, 6.126, 12.208], [4.93, 9.124, 12.547], [6.573, 4.87, 8.255], [2.074, 9.091, 7.34], [8.584, 10.122, 14.399], [4.342, -0.068, 17.319], [10.116, 0.79, 12.556], [6.544, 0.677, 13.242], [9.735, 9.924, 13.296], [6.244, 4.941, 6.648], [4.938, 7.596, 6.69], [1.471, 7.997, 8.335], [6.199, 8.6, 6.962], [1.042, 6.544, 5.811], [1.518, 5.007, 5.527], [0.704, 3.779, 6.247], [9.536, 9.228, 20.744], [5.801, 1.957, 20.296], [6.018, 6.372, 23.062], [9.518, 3.849, 22.872], [6.286, 3.814, 20.761], [7.768, 5.257, 23.354], [7.764, 9.136, 24.808], [7.67, 10.287, 21.221], [6.018, 3.848, 22.871], [8.153, 2.959, 20.105], [2.518, 6.372, 23.064], [9.491, 0.368, 19.609], [4.267, 5.258, 23.354], [0.766, 0.009, 23.34], [7.771, 6.697, 24.874], [0.483, 2.994, 19.92], [9.517, 1.129, 23.054], [1.815, 6.291, 16.704], [4.326, 7.7, 20.824], [7.795, 5.054, 21.327], [4.235, 4.886, 21.143], [4.265, 9.137, 24.812], [4.268, 6.696, 24.878], [0.759, 5.107, 21.246], [6.015, 9.1, 22.859], [4.266, 3.883, 24.824], [9.518, 6.374, 23.052], [4.266, 1.441, 24.869], [9.518, 9.103, 22.857], [6.018, 7.847, 24.445], [2.332, 3.832, 20.729], [4.265, 10.192, 21.109], [2.518, 9.098, 22.858], [5.972, 8.968, 20.765], [9.545, 4.493, 20.252], [6.546, 3.729, 16.246], [6.077, 10.198, 19.199], [0.767, 5.257, 23.353], [9.518, 7.845, 24.44], [0.768, 3.883, 24.825], [0.767, 1.441, 24.871], [2.629, 7.414, 19.004], [2.518, 7.846, 24.445], [2.517, 1.124, 23.053], [1.754, 2.098, 12.304], [4.266, 0.843, 19.176], [9.518, 2.59, 24.452], [6.017, 2.59, 24.451], [2.452, 10.159, 19.169], [0.945, 1.101, 19.45], [7.766, 3.883, 24.827], [2.816, 1.981, 20.284], [2.516, 3.848, 22.869], [2.885, 4.626, 18.917], [6.358, 7.43, 19.175], [4.266, 0.008, 23.339], [0.763, 6.696, 24.875], [6.017, 1.124, 23.056], [7.573, 1.132, 19.473], [4.301, 6.208, 19.425], [7.767, 1.441, 24.873], [2.525, 8.84, 20.651], [0.848, 10.324, 21.216], [5.714, 4.679, 19.046], [8.35, 5.823, 19.082], [0.766, 9.136, 24.811], [0.736, 7.278, 18.257], [7.767, 0.011, 23.339], [0.583, 8.011, 20.204], [-0.018, 1.037, 17.499], [1.629, 4.344, 17.247], [2.517, 2.59, 24.449], [0.271, 5.366, 18.539], [2.126, 2.016, 17.772], [7.902, 2.018, 15.145], [8.894, 8.198, 18.76], [9.02, 3.705, 16.755], [3.64, 7.062, 15.952], [4.928, 10.036, 15.965], [3.965, 6.166, 14.559], [0.912, 2.858, 15.87], [4.113, 1.353, 12.631], [5.001, 8.467, 15.966], [1.232, 9.365, 15.57], [0.495, 8.81, 16.781], [4.74, 2.441, 18.007], [0.466, 9.374, 14.25], [6.475, -0.072, 15.896], [7.88, 7.208, 19.408], [3.384, 4.078, 16.302], [1.63, 0.396, 15.771], [2.474, 8.574, 15.309], [3.361, 1.703, 10.307], [3.119, 2.21, 11.805], [4.966, 4.043, 17.256], [4.256, 0.126, 14.8], [7.528, 1.835, 17.598], [1.114, 1.591, 16.662], [7.948, 7.728, 20.903], [7.857, 2.853, 16.484]]}, "notes_on_the_results": {"note": "This is one small cell. Its step scatters from cell to cell by 0.6 to 1.2 V, depending on the layer, so only the mean of many is a prediction. A state's shares are as the DFT code divides it among the atoms, and another division would give other shares. In 30 of the 114 cells in the mean, cutting 3 bonds or fewer would part the two films. The other 84 have a mean shift of −0.62 ± 0.10 V."}, "run_times": ["melt and quench of 2 cells with the learned potential PET-MAD, 64 runs (172 atoms): 2,128 to 6,033 s each on 4 vCPUs (AMD EPYC, Intel Xeon).", "r²SCAN relaxation, 127 runs (172 atoms): 105 to 955 s each on 16 vCPUs (AMD EPYC, Intel Xeon).", "HSE06 single point, 3 runs (172 atoms): 422 to 523 s each on 16 vCPUs (AMD EPYC, Intel Xeon)."]}